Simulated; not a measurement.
{"formula": "Ca2MgZn3", "space_group": "R-3m", "property": "Bader charges", "method": {"name": "r²SCAN, with Bader's analysis of the density", "program": "our DFT code", "known_error": "In our tests on over 100 crystals, our DFT code's and VASP's mean charges of an element differed by 0.01 e in the median, and by about 0.3 e at most, in perchlorates, where our DFT code's match a calculation with all the electrons."}, "notes": ["A Bader charge is not an oxidation state: in a salt it's usually smaller, and in an alloy it also counts how the atoms share the space.", "Our own script averages the atoms' charges, and gives any maximum of the density on a bond between two like atoms of a non-metal or metalloid to those atoms.", "Electrons between the atoms, as in an electride, count as an atom's unless the density has a maximum there."], "values": {"mean_charges_e": {"Ca": 1.27, "Mg": 1.14, "Zn": -1.23}, "mean_basin_volumes_Å3": {"Ca": 15.6, "Mg": 10.3, "Zn": 29.2}}, "structure": {"cell": {"a": 5.704, "c": 13.734}, "sites": [["Ca", "6c", 0, 0, 0.3768], ["Mg", "3a", 0, 0, 0], ["Zn", "9d", 0.5, 0, 0.5]], "relaxed_in": "r²SCAN", "starting_structure": "a calculated one from the Alexandria database"}, "ground_state": {"method": "r²SCAN", "program": "our DFT code", "energy_above_hull_meV_per_atom": 51, "magnetic_order": "none"}, "run_times": {"this_property": ["Our DFT code, r²SCAN single point with Bader charges (6 atoms, 9×9×9 k-mesh): 17 s on 4 vCPUs (AMD EPYC)."]}}